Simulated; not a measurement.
{"formula": "NiPd4Al", "space_group": "Cmmm", "property": "surface energy and work function", "of": {"face": "(0 0 1)", "terminations": ["Pd2Al, with NiPd2 at 2.00 Å beneath it as cut", "NiPd2, with Pd2Al at 2.00 Å beneath it as cut"]}, "method": {"name": "r²SCAN on a slab", "program": "dft", "known_error": "In our r²SCAN tests on four faces of Fe and Ni, work functions were 0.25 to 1.0 eV too low, and Fe's mean surface energy matched measurement; other magnets' are untested."}, "notes": ["The slab was started in the crystal's magnetic order, and no other was tried at the face.", "The surface stress is rough: in our test on one face of a metal, it went from 0.8 to 1.9 N/m with the mesh and the thickness.", "The moments are sizes, for each element's outermost atoms, however deep those lie. Each is within a sphere whose radius is about 0.4 of its atom's shortest bond, so a change in that bond at the face changes the value by that alone.", "The cut breaks 28.7 Pd–Pd (2.82 to 2.83 Å), 9.6 Ni–Al (2.82 Å), 9.6 Ni–Pd (2.57 Å) and 9.6 Pd–Al (2.57 Å) bonds per nm², for the two new faces together.", "The slab's two sides differ, so its energy and stress are their means, and any pair of numbers is in the order of the terminations.", "The slab is bare and stoichiometric. A learned potential (PET-OMat) chose its cut and starting positions, from which r²SCAN relaxed it, with its middle held. A reconstruction may have been missed, and no other thickness was tried.", "The remaining notes are on the crystal's structure and ground state.", "r²SCAN can give a metal moments that are too large, or that the real one lacks, and can choose the wrong order."], "structure": {"cell": {"a": 3.989, "b": 10.472, "c": 3.994}, "sites": [["Ni", "2a", 0, 0, 0], ["Pd", "4i", 0, 0.3456, 0], ["Pd", "4j", 0, 0.1541, 0.5], ["Al", "2c", 0.5, 0, 0.5]], "relaxed_in": "r²SCAN", "starting_structure": "a calculated one from the Alexandria database", "slab": {"atoms": 36, "thickness_A": 12.0, "surface_cell": {"a": 3.99, "b": 10.47, "gamma": 90.0}}}, "values": {"mean_surface_energy_J_per_m2": 1.74, "work_function_eV": [4.71, 4.78], "mean_tensile_surface_stress_averaged_over_directions_N_per_m": 1.7, "outer_atoms_move_out_from_slab_middle_A": [{"Pd": 0.0, "Al": -0.08}, {"Ni": -0.06, "Pd": -0.05}], "moment_within_spheres_of_topmost_atoms_μB": [{"Ni": 0.88}, {"Ni": 1.14}], "their_moment_within_spheres_in_the_crystal_μB": [{"Ni": 0.89}, {"Ni": 0.89}]}, "ground_state": {"method": "r²SCAN", "program": "dft", "energy_above_hull_meV_per_atom": 6, "magnetic_order": "antiferromagnetic"}, "run_times": {"this_property": ["The learned potential PET-OMat, first guess at the structure, which DFT may not use (12 atoms): 7 s on 4 vCPUs (Intel Xeon).", "The learned potential PET-OMat, screening and relaxations of candidate slabs, 3 runs (at most 96 atoms): from 38 s (1 face) to 2.1 min (13 faces) on 16 vCPUs, summing to 4.0 min.", "r²SCAN relaxation in a fixed cell, 4 runs (spin-polarised, cell with vacuum): from 46 s (12 atoms, 100 k-points, 4 steps) to 4.5 min (36 atoms, 40 k-points, 4 steps) on 16 vCPUs, summing to 11 min.", "r²SCAN single point, 2 runs (12 atoms, spin-polarised): 94 s (1,372 k-points) and 1.8 min (196 k-points, cell with vacuum) on 4 vCPUs (Intel Xeon 6975P-C).", "r²SCAN single point, 6 runs (spin-polarised): from 23 s (12 atoms, 1,428 k-points) to 15 min (72 atoms, 35 k-points, cell with vacuum) on 16 vCPUs, summing to 25 min.", "Together these used 11 vCPU-hours.", "These runs were for 4 cuts of its faces together."]}}